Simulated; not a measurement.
{"formula": "Rb2PaNpSe4", "space_group": "P2/m", "property": "magnetic ground state among collinear orders", "method": {"name": "r²SCAN+rVV10", "program": "dft", "known_error": "On compounds of Ce, Yb and the actinides in our tests, it told rightly whether a magnet has a net moment or is an antiferromagnet in 29 of 41, and gave moments to 30 of 43 that have no magnetic order."}, "notes": ["The moments are spins alone, and a site's is that within a sphere whose radius is about 0.4 of its atom's shortest bond.", "A label such as Se1 counts that element's sites, in the structure's order.", "The values with spin–orbit coupling rest on a further run, with no atom moved and the spins started along c. All the others leave it out. A small change in an actinide's spin doesn't show that the coupling matters little.", "Few compounds of Pa have been made, so a missing competing phase is likelier than usual.", "A partly filled 5f shell has several states in r²SCAN, and a calculation can end in one that is up to 0.1 eV per atom above the lowest, with another gap and another ranking of the magnetic orders.", "The moments on protactinium and neptunium are the spins alone, without the orbital moment, which opposes the spin and is usually as large or larger. The real moments on protactinium and neptunium, and their order, may be quite different, or they may vanish.", "r²SCAN puts the filled 5f levels of protactinium and neptunium too high and the empty ones too low, which can close a gap.", "r²SCAN+rVV10 can give a metal moments that are too large, or that the real one lacks, and can choose the wrong order."], "caution": "Some of these results are doubtful; see the notes after them.", "structure": {"cell": {"a": 7.39, "b": 4.213, "c": 8.349, "beta": 106.65}, "sites": [["Rb", "1a", 0, 0, 0], ["Rb", "1e", 0.5, 0.5, 0], ["Pa", "1f", 0, 0.5, 0.5], ["Np", "1g", 0.5, 0, 0.5], ["Se", "2m", 0.2323, 0, 0.7043], ["Se", "2n", 0.2596, 0.5, 0.2956]], "relaxed_in": "r²SCAN+rVV10", "starting_structure": "a calculated one from the Alexandria database"}, "values": {"magnetic_order": "antiferromagnetic", "kind_of_order_is_decided_in_this_method": false, "net_moment_μB_per_formula_unit": 0.0, "site_moments_μB": {"Pa": [1.29, -1.29], "Np": [3.81, -3.81], "Se1": [0.03, -0.03], "Se2": [0.04, -0.04]}, "with_spin_orbit": {"sizes_of_spin_moments_μB": {"Pa": 1.21, "Np": 3.67}}, "without_it_on_the_same_k_points": {"sizes_of_spin_moments_μB": {"Pa": 1.31, "Np": 3.78}}, "list_of_orders": [{"order": "the ground state's order (spins opposed in none of the Pa–Pa pairs at 4.22 Å, none of the Np–Pa pairs at 4.26 Å and all of the Pa–Pa pairs at 8.35 Å)", "energy_meV_per_magnetic_atom": -11.2}, {"order": "spins opposed in none of the Pa–Pa pairs at 4.22 Å, none of the Np–Pa pairs at 4.26 Å and half of the Pa–Pa pairs at 8.35 Å", "energy_meV_per_magnetic_atom": -0.9}, {"order": "parallel spins", "energy_meV_per_magnetic_atom": 0}, {"order": "spins opposed in all of the Pa–Pa pairs at 4.22 Å, half of the Np–Pa pairs at 4.26 Å and none of the Pa–Pa pairs at 8.35 Å", "energy_meV_per_magnetic_atom": 61}, {"order": "Np opposed to Pa (spins opposed in none of the Pa–Pa pairs at 4.22 Å, all of the Np–Pa pairs at 4.26 Å and none of the Pa–Pa pairs at 8.35 Å) (0.2 μB on Pa)", "energy_meV_per_magnetic_atom": 112}]}, "ground_state": {"method": "r²SCAN+rVV10", "program": "dft", "energy_above_hull_meV_per_atom": 19}, "notes_on_the_results": {"notes": ["By their coarse meshes of k-points, the list's energies can be several meV off.", "The magnetic order is undecided, since the lowest states are too close to rank with confidence. One of them has a net moment of 6.0 μB per formula unit, and the values are for another. Spins are parallel out to 7.39 Å, and opposed in all of the Np–Np pairs at 8.35 Å and in all of the Pa–Pa pairs at 8.35 Å. The spins form alternating (001) layers, 8.0 Å apart.", "This is the lowest state found from 12 collinear starts. The list's distances and energies, per Pa or Np atom, are from rougher runs with fewer k-points, on the structure relaxed from parallel spins. With the two compared states relaxed and with the full k-points, this state lies 0.8 meV per Pa or Np atom below parallel spins. The list leaves out further states, from +19.2 up.", "Spin–orbit coupling takes the ground state's density of states at the Fermi level from 0.33 to 0.43 per eV per atom."]}}